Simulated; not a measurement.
{"formula": "Tl2BaWF8", "space_group": "P-1", "property": "relaxed structure and formation energy", "method": {"name": "r²SCAN+U (U = 3 eV on W)", "program": "dft", "known_error": "On oxides and halides with a U in our tests, it missed measured formation enthalpies by 0.03 eV per atom and volumes by 1% on average. Its competing phases and elements may have used any of our builds. Put on one zero, their energies agreed within 0.13 meV per atom in nine of ten, but about one magnetic run in fifty ended in another state."}, "notes": ["The values with spin–orbit coupling rest on a further run, with no atom moved and the spins started along c. All the others leave it out.", "The hull is built from a list of measured and predicted phases of these elements, in the same method. Most of those were relaxed by a learned potential and then loosely by DFT, which in a few left the potential's cell as it was.", "The energies of the metals with a U, and of O₂, F₂ and Cl₂, each have a shift that is fitted to measured formation enthalpies.", "In our tests on fluorides of Cr and Co, the method favoured the metal's higher valence by about 0.2 eV per metal atom, which bears on the energy above the hull.", "A label such as F1 counts that element's sites, in the structure's order.", "The formation energy is relative to hcp Tl, bcc Ba, W's fitted energy and F₂'s fitted energy.", "Our list of phases has no other structure of this formula, so none was compared.", "Its gap is called direct or indirect in the zone of the magnetic cell, which is twice as large as the crystal's primitive cell and folds its bands.", "The formation energy isn't corrected for spin–orbit coupling.", "The gap in r²SCAN+U may be too narrow, but a U on Mo or W can also open a gap in a crystal that is really a metal.", "The magnetic orders were compared without spin–orbit coupling, which is strong on W, and can change which is lowest.", "r²SCAN+U can choose the wrong magnetic order, or give one to a crystal that really has none."], "caution": "Some of these results are doubtful; see the notes after them.", "values": {"formation_energy_eV_per_atom": -2.821, "energy_above_hull_meV_per_atom": 50, "band_gap_eV": 2.43, "gap_is_direct": false, "least_direct_gap_eV": 2.46, "density_g_per_cm3": 6.45, "volume_Å3_per_atom": 18.92, "magnetic_order": "antiferromagnetic", "kind_of_order_is_decided_in_this_method": true, "net_moment_μB_per_formula_unit": 0.0, "band_gap_with_spin_orbit_eV": 2.28, "dimensions_of_bonding": 3, "is_polar": false, "nearest_neighbours_Å": {"W–F": 1.94, "Tl–F": 2.57, "Ba–F": 2.63}, "neighbours": {"Tl": "7 F at 2.57 to 3.08 Å [1 more F at 3.30 Å]", "Ba": "8 F at 2.63 to 2.78 Å", "W": "6 F (2 at 1.94, 2 at 1.97 and 2 at 2.05 Å) [WF₆ octahedron, angles 79 to 101°]", "F1": "1 W at 2.05 Å, 1 Ba at 2.74 Å and 2 Tl at 2.79 and 3.08 Å", "F2": "1 W at 1.97 Å, 1 Ba at 2.78 Å and 1 Tl at 2.96 Å", "F3": "1 W at 1.94 Å and 2 Tl at 2.76 and 2.97 Å", "F4": "2 Tl at 2.57 and 2.74 Å and 2 Ba at 2.63 and 2.76 Å"}, "shortest_distances_of_other_pairs_Å": {"Tl–Tl": 3.9, "Ba–W": 3.99}, "lowest_mixture_of_other_formulas": [{"formula": "Tl3WF7", "space_group": "R3m", "share_of_atoms": 0.611, "formation_energy_eV_per_atom": -2.34, "structure_is_from": "Alexandria"}, {"formula": "BaWF6", "space_group": "C2/m", "share_of_atoms": 0.222, "formation_energy_eV_per_atom": -3.339, "structure_is_by_analogy": true}, {"formula": "BaF2", "space_group": "Fm-3m", "share_of_atoms": 0.167, "formation_energy_eV_per_atom": -4.197, "structure_is_from": "the Materials Project"}], "energy_above_that_mixture_meV_per_atom": 50}, "structure": {"cell": {"a": 4.452, "b": 6.416, "c": 7.983, "alpha": 90.32, "beta": 91.21, "gamma": 95.29}, "sites": [["Tl", "2i", 0.4905, 0.5133, 0.256], ["Ba", "1a", 0, 0, 0], ["W", "1b", 0, 0, 0.5], ["F", "2i", 0.0729, 0.8068, 0.302], ["F", "2i", 0.1059, 0.8239, 0.6904], ["F", "2i", 0.379, 0.1761, 0.5066], ["F", "2i", 0.5129, 0.237, 0.9953]], "relaxed_in": "r²SCAN+U (U = 3 eV on W)", "before_relaxation": {"source": "a calculated one from the Alexandria database", "space_group": "P-1", "cell": {"a": 4.584, "b": 6.522, "c": 8.103, "alpha": 90.1, "beta": 90.53, "gamma": 94.32}, "sites": [["Tl", "2i", 0.4953, 0.5121, 0.2535], ["Ba", "1a", 0, 0, 0], ["W", "1b", 0, 0, 0.5], ["F", "2i", 0.0885, 0.8109, 0.3014], ["F", "2i", 0.1071, 0.8214, 0.6914], ["F", "2i", 0.372, 0.1774, 0.5046], ["F", "2i", 0.4964, 0.2366, 0.9992]]}}, "notes_on_the_results": {"notes": ["DFT reaches this structure both by itself and after a learned potential has taken the relaxation's first steps. No distortion of lower symmetry was looked for, except any that an order of spins or orbitals brings, so the crystal may be unstable against one.", "Through its 7 F, Tl shares edges with 2 Tl, 3 Ba and 1 W, and corners with 2 Tl, 1 Ba and 3 W. Through its 8 F, Ba shares edges with 6 Tl, 2 Ba and 2 W, and corners with 2 Tl. Through its 6 F, W shares edges with 2 Tl and 2 Ba, and corners with 6 Tl.", "Occupations of the d shells' natural orbitals, out of 1 for each spin, with U = 3 eV on W: W, majority 0.98, 0.97, 0.29, 0.25, 0.20 and minority 0.27, 0.24, 0.17, 0.13, 0.12.", "The electrons with a U may settle in several states, and this is the lowest that a search found in this cell."]}, "run_times": {"relaxation_and_ground_state": ["The learned potential PET-MAD, first guess at the structure, which DFT may not use (12 atoms): 11 s on 4 vCPUs (AMD EPYC).", "r²SCAN+U single point, 9 runs (12 atoms): from 21 s to 43 s (both of those: 40 k-points, spin-polarised) on 4 vCPUs (Intel Xeon), summing to 4.4 min.", "r²SCAN+U single point, 9 runs (24 atoms, spin-polarised, light settings): from 9 s (24 k-points) to 17 s (20 k-points) on 16 vCPUs (Intel Xeon), summing to 1.8 min.", "r²SCAN+U search for the lowest filling of the orbitals, 3 runs (spin-polarised, light settings): from 38 s (24 atoms, 8 k-points) to 3.1 min (12 atoms, 12 k-points) on 4 vCPUs (Intel Xeon), summing to 6.4 min.", "r²SCAN+U relaxation, 5 runs (spin-polarised): from 18 s (12 atoms, 32 k-points, 7 steps) to 98 s (24 atoms, 100 k-points, 2 steps) on 16 vCPUs (Intel Xeon), summing to 3.6 min.", "r²SCAN+U single point with band energies, 4 runs (24 atoms, spin-polarised): from 20 s (18 k-points, bands at 13 k-points) to 87 s (100 k-points, bands at 61 k-points) on 16 vCPUs (Intel Xeon), summing to 4.2 min.", "r²SCAN+U+SOC single point with band energies, 2 runs (24 atoms, 18 k-points): 72 s (with a search for the band edges over many further k-points) and 87 s (bands at 13 k-points) on 16 vCPUs (Intel Xeon).", "Together these used 4.0 vCPU-hours."]}}